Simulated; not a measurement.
{"formula": "CuSbF6", "space_group": "Fm-3m", "property": "Seebeck coefficient against doping and temperature", "of": {"carriers": "holes"}, "method": {"name": "Boltzmann equation at a constant relaxation time, on HSE06's bands with spin–orbit coupling, as our own script fitted them to its levels and r²SCAN's", "program": "The DFT code and BoltzTraP2 26.3.1", "known_error": "In our tests on five undoped semimetals at 300 K, it had the wrong sign in two, and missed the measured coefficients by 8 to 79 μV/K, while it gave another, Fe₂VAl, a false gap of about 1 eV. In later tests with the DFT code on ScAs and WSi₂, whose bands overlap by over 1 eV, it had the right signs, and missed their small coefficients by up to 7 μV/K. In our tests on 16 doped crystals with gaps under 1 eV in r²SCAN, it missed 66 measured coefficients by 20 μV/K in the median, and nine in ten by under 70."}, "notes": ["BoltzTraP2 interpolated the bands from 95 k-points that symmetry leaves distinct, and misses further points near the edges by about 2 meV.", "The undoped values hang on the gap, and the coefficient above all on the assumption that electrons and holes have the same relaxation time. At 300 K they hold only for a perfect crystal, since a real one's defects can outnumber so few carriers. At 300 K the coefficient can be tens of μV/K off, since the sums count no state over 18 kT from the Fermi level.", "Each mass is that of one parabolic band with as many holes and the same conductivity or Seebeck coefficient. Those are of the holes alone, and count the undoped crystal's own among them.", "While one sign of carrier conducts, the coefficient depends on how the relaxation time changes with energy, and not on its length. The second set of values has scattering in proportion to the density of states, which in doped crystals missed measurements by more, nearly always falling short, and sometimes had the wrong sign.", "Doping only moves the Fermi level in the static crystal's bands, which is crude at 10²¹ per cm³. Phonon drag and polarons are left out, and whether the crystal can be so doped or so heated isn't calculated.", "The remaining notes are on the crystal's structure and ground state.", "r²SCAN puts Cu's and Ag's filled d levels too high, so such a compound's gap is typically 1 to 2 eV too narrow, and can close."], "caution": "Some of these results are doubtful; see the notes after them.", "structure": {"cell": {"a": 8.066}, "sites": [["Cu", "4a", 0, 0, 0], ["Sb", "4b", 0.5, 0.5, 0.5], ["F", "24e", 0.259, 0, 0]], "relaxed_in": "r²SCAN", "starting_structure": "a calculated one, made by putting other elements into a structure from the Materials Project or the Crystallography Open Database and relaxing it with the learned potential PET-OMat"}, "values": {"net_doping_per_cm3": [1e+18, 1e+19, 1e+20, 1e+21], "seebeck_coefficient_microvolt_per_K": {"300 K": [779, 593, 394, 197], "600 K": [-203, 75, 425, 241], "900 K": [-168, -150, 139, 259]}, "seebeck_coefficient_with_scattering_by_density_of_states_microvolt_per_K": {"300 K": [128, 570, 383, 186], "600 K": [-332, -387, -84, 242], "900 K": [-225, -235, -297, 82]}, "conductivity_over_relaxation_time_1e18_per_ohm_m_s": {"300 K": [0.0097, 0.096, 0.96, 9.4], "600 K": [0.27, 0.2, 0.82, 7.8], "900 K": [1.7, 1.5, 1.2, 6.6]}, "undoped_seebeck_coefficient_microvolt_per_K": {"300 K": -413, "600 K": -223, "900 K": -170}, "undoped_seebeck_coefficient_with_scattering_by_density_of_states_microvolt_per_K": {"300 K": -657, "600 K": -324, "900 K": -224}, "undoped_conductivity_over_relaxation_time_1e18_per_ohm_m_s": {"300 K": 0.0021, "600 K": 0.29, "900 K": 1.7}, "undoped_carriers_of_each_sign_per_cm3": {"300 K": 3.4e+16, "600 K": 4.8e+18, "900 K": 3e+19}, "fermi_level_below_the_valence_band_top_eV": {"300 K": [-0.19, -0.13, -0.07, 0.0], "600 K": [-0.33, -0.28, -0.17, -0.05], "900 K": [-0.39, -0.38, -0.29, -0.11]}, "conductivity_mass_in_electron_masses": {"300 K": [2.9, 2.9, 2.9, 3.0], "600 K": [3.5, 3.5, 3.5, 3.6], "900 K": [4.2, 4.2, 4.2, 4.3]}, "seebeck_mass_in_electron_masses": {"300 K": [10, 10, 10, 9.3], "600 K": [7.2, 7.2, 7.2, 6.8], "900 K": [5.8, 5.8, 5.7, 5.5]}, "highest_power_factor_over_relaxation_time_1e10_W_per_m_K2_s": {"300 K": 36, "600 K": 46, "900 K": 44}, "doping_at_that_power_factor_per_cm3": {"300 K": 1e+21, "600 K": 1e+21, "900 K": 1e+21}, "seebeck_coefficient_at_that_power_factor_microvolt_per_K": {"300 K": 197, "600 K": 241, "900 K": 259}, "gap_of_these_bands_eV": 0.42}, "ground_state": {"method": "r²SCAN", "program": "dft", "energy_above_hull_meV_per_atom": 62, "magnetic_order": "none"}, "notes_on_the_results": {"notes": ["The bands are r²SCAN's, corrected by a fit to HSE06's own levels at 52 k-points. Near the edges the fit misses a point that is left out of it by about 6 meV, on average.", "The bands have a gap of 0.42 eV, against an overlap of 0.04 eV in r²SCAN with spin–orbit coupling. HSE06 was made self-consistent on a thin k-mesh, which can widen a narrow gap by about 0.05 eV.", "Within 0.3 eV of their top, the valence bands have maxima at X (one valley) and at Γ (one valley, 0.02 eV lower). Valleys with a barrier of under 15 meV between them count as one.", "If the real crystal has a gap, even HSE06 may leave it too narrow or closed, since the structure was relaxed without one, which can move the bonds that set it.", "The undoped crystal's own electrons and holes change the coefficient by 10 μV/K or more up to 10¹⁸ per cm³ at 300 K, up to 10²⁰ at 600 K and up to 10²⁰ at 900 K, and the second set's often at heavier doping and lower temperature too. Those values, of which some even have their sign reversed, hang on the gap, and on giving electrons and holes the same relaxation time.", "The highest power factor is sought among the dopings of 10¹⁷ to 10²¹ per cm³ that give the coefficient the carriers' own sign, and leave the Fermi level within 0.5 eV of the gap. At 300, 600 and 900 K it is still rising at one of those limits."]}, "run_times": {"this_property": ["r²SCAN+SOC single point with band energies, 5 runs (8 atoms, 432 k-points): from 6 s (bands at 20 k-points) to 13 s (bands at 74 k-points) on 16 vCPUs (AMD EPYC), summing to 43 s.", "r²SCAN+SOC single point with band energies (8 atoms, 432 k-points, bands at 2 k-points): 24 s on 4 vCPUs (Intel Xeon).", "Gaussian-process model of a hybrid's correction to the bands, 3 runs: 1 s each on 4 vCPUs (Intel Xeon), summing to 3 s.", "HSE06+SOC single point with band energies, 2 runs (8 atoms, 3×3×3 k-mesh, light settings): 22 s (bands at 20 k-points) and 41 s (bands at 28 k-points) on 16 vCPUs (AMD EPYC).", "BoltzTraP2, band interpolation and Boltzmann transport (8 atoms, 6 bands, 95 irreducible k-points): 5 s on 4 vCPUs (Intel Xeon).", "BoltzTraP2, band interpolation and search for valleys (8 atoms, 6 bands, 95 irreducible k-points): 3 s on 4 vCPUs (Intel Xeon).", "Together these used 31 vCPU-minutes."]}}